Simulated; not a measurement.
{"formula": "W5B21", "space_group": "P6_3/m", "property": "relaxed structure and ground state", "method": {"name": "vdW-DF3-opt2", "program": "VASP 6.6.1", "in_general": "The crystal is relaxed with density functional theory in VASP, a plane-wave PAW code, using vdW-DF3-opt2, a nonlocal van der Waals functional, with spin. DFT starts from a learned potential's guess (PET-MAD or PET-OMat) where that lies near the starting structure, and from the starting structure too where the guess goes far. A few collinear magnetic orders are tried wherever a moment survives, and the relaxation keeps the starting symmetry unless such an order lowers it. All this is at 0 K, for perfectly ordered crystals, without zero-point energy, spin–orbit coupling or a Hubbard U. VASP gives the energies, forces and stresses, and our own optimiser moves the atoms and the cell, with the stress corrected for the finite cutoff.", "caveats": ["The compound usually called WB₄ is really about WB₄.₂, with triangles of B in place of a third of the W on one site, at random. This is an ordered model of it. Stoichiometric WB₄, made under high pressure, is calculated apart."]}, "structure": {"cell": {"a": 8.973, "c": 6.353}, "sites": [["W", "2a", 0, 0, 0.25], ["W", "2c", "1/3", "2/3", 0.25], ["W", "6h", -0.0014, 0.3351, 0.25], ["B", "6h", 0.5474, 0.3363, 0.25], ["B", "12i", 0.1109, 0.2226, 0.0019], ["B", "12i", 0.1108, 0.5538, -0.0051], ["B", "12i", 0.2197, 0.4438, -0.0038]], "relaxed_in": "vdW-DF3-opt2", "starting_structure": "a guess, made by ordering the partly filled sites of the structure that Lech et al. measured in 2015", "before_relaxation": {"space_group": "P6_3/m", "cell": {"a": 9.008, "c": 6.336}, "sites": [["W", "2a", 0, 0, 0.25], ["W", "2c", "1/3", "2/3", 0.25], ["W", "6h", 0, 0.3333, 0.25], ["B", "6h", 0.5479, 0.3333, 0.25], ["B", "12i", 0.1106, 0.2211, 0], ["B", "12i", 0.1122, 0.5561, 0], ["B", "12i", 0.2228, 0.4455, 0]]}}, "values": {"volume_Å3_per_atom": 8.52, "density_g_per_cm3": 8.59, "formation_energy_eV_per_atom": -0.223, "band_gap_eV": 0.0, "magnetic_order": "none"}, "notes_on_the_results": {"notes": ["Relaxed W₅B₂₁: space group P6_3/m, 52 atoms in the primitive cell, 8.52 Å³ per atom, 8.59 g/cm³", "Neighbours: W1 and W2 have 12 B at 2.34 to 2.37 Å and 3 W at 2.99 to 3.01 Å. W3 has 14 B at 2.31 to 2.63 Å and 2 W at 2.99 and 3.01 Å. B1 has 6 B (2 at 1.81, 2 at 1.84 and 2 at 1.88 Å) and 2 W at 2.58 and 2.63 Å. B2 has 3 B (1 at 1.72 and 2 at 1.73 Å) and 4 W at 2.34 to 2.37 Å. B3 and B4 have 4 B at 1.70 to 1.84 Å and 3 W at 2.31 to 2.37 Å.", "Formation energy: −0.223 eV per atom, from bcc W (space group Im-3m) and α-rhombohedral B (space group R-3m).", "Magnetism: no moments survive from a start with parallel spins.", "Band gap (vdW-DF3-opt2): none, so it is a metal. The density of states at the Fermi level, averaged over about 0.1 eV, is 0.12 per eV per atom."]}, "run_times": {"this_calculation": ["The learned potential PET-MAD, first guess at the structure, which DFT may not use (52 atoms): 17 s on 4 vCPUs (Intel Xeon).", "VASP, vdW-DF3-opt2 single point, 2 runs (52 atoms): 4.8 min (12 k-points, spin-polarised, light settings) and 7.0 min (175 k-points) on 32 vCPUs (AMD EPYC).", "The learned potential PET-OMat, finite-difference Hessian to precondition DFT's relaxation (52 atoms): 13 s on 4 vCPUs (AMD EPYC).", "VASP, vdW-DF3-opt2 relaxation (52 atoms, 80 k-points, 5 steps): 9.3 min on 32 vCPUs (AMD EPYC).", "VASP, vdW-DF3-opt2 single point with band energies (52 atoms, 150 k-points, bands at 54 k-points): 21 min on 32 vCPUs (Intel Xeon).", "Together these used 22 vCPU-hours."]}}